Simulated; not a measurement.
{"formula": "Cu2MnSe4", "space_group": "Imma", "property": "magnetocrystalline anisotropy and orbital moments", "method": {"name": "r²SCAN with spin–orbit coupling, in the projected form, by second variation, summed by tetrahedra, without the spins' canting", "program": "dft", "known_error": "On 20 ferromagnetic metals in our tests, given their measured structures and orders, it had the measured easy direction for 16 and the anisotropy constant within a factor of two for 10, but another order can reverse its sign. r²SCAN has no unique form for spins that can tilt. On 60 random magnets with small cells, in the DFT code but with smearing, older PAW data and coarser k-meshes, the spin–orbit part in its multicollinear form, which we trust less, differed from the projected form's by a median of 21%, and had the other sign for 6."}, "notes": ["The anisotropy field is 2K/M, the magnetic hardness is √(K/μ₀M²), and the bound on the energy product is for a coercivity as large as that field.", "The anisotropy is for 0 K, and includes the dipolar energy. We haven't tested the orbital moments against measurements.", "An element's sites are numbered as they come in the structure.", "The remaining notes are on the crystal's structure and ground state.", "Without a U, r²SCAN can turn an insulating sulfide or selenide with moments into a metal, as r²SCAN did GaV₄S₈ in our tests, though most such metals had no gap in HSE06 either.", "r²SCAN can give a metal moments that are too large, or that the real one lacks, and can choose the wrong order."], "caution": "Some of these results are doubtful; see the notes after them.", "values": {"anisotropy_constant_MJ_per_m3": 0.05, "anisotropy_energy_meV_per_magnetic_atom": 0.043, "easy_axis": "a", "hard_axis": "b", "direction_is_clear_of_the_k_point_error": true, "anisotropy_field_T": 0.54, "magnetic_hardness_parameter": 1.07, "bound_on_the_energy_product_kJ_per_m3": 11, "spin_magnetisation_T": 0.23, "orbital_moments_μB": {"spins along a": {"Cu1": 0.004, "Cu2": 0.004, "Mn": 0.022, "Se1": 0.011, "Se2": 0.006}, "spins along c": {"Cu1": 0.005, "Cu2": 0.007, "Mn": 0.025, "Se1": 0.011, "Se2": 0.003}}}, "structure": {"cell": {"a": 7.075, "b": 7.156, "c": 10.93}, "sites": [["Cu", "4a", 0, 0, 0], ["Cu", "4e", 0, 0.25, 0.6069], ["Mn", "4c", 0.25, 0.25, 0.25], ["Se", "8h", 0, 0.0086, 0.2541], ["Se", "8i", 0.2287, 0.25, 0.0189]], "relaxed_in": "r²SCAN", "starting_structure": "a calculated one from the Alexandria database"}, "ground_state": {"method": "r²SCAN", "program": "dft", "energy_above_hull_meV_per_atom": 50, "magnetic_order": "ferromagnetic"}, "notes_on_the_results": {"notes": ["Spin–orbit coupling is added to the collinear state by second variation. In r²SCAN the spin moments within atomic spheres are Cu1 −0.06, Cu2 −0.10, Mn 3.30, Se1 −0.12, Se2 −0.08 μB.", "The easiest direction is a. Spins along c cost 0.043 meV per magnetic atom more, and along b, the hardest, 0.222. The barrier between the first two is K = 0.050 MJ/m³, to within about 0.023 from the k-points and how they are summed.", "In meV per magnetic atom, the energy along c less that along a is made of −0.0283 from spin–orbit coupling in second variation with smearing, +0.0385 from removing the smearing and +0.0329 from the dipolar fields between the atoms (without a sample's shape). Half the change in each element's spin–orbit energy is Cu −0.0457, Mn −0.1531, Se +0.1700. That splits what two elements cause together equally between them, and would add up to the first part if second order were exact. The shares leave out what removing the smearing adds, so they are at best a rough guide to which element causes the anisotropy.", "Orbital moments are means over a site's atoms, projected on orthogonalised (Löwdin) atomic orbitals, in second variation, and positive where parallel to the atom's spin.", "The elements' parts nearly cancel, so second variation may be far off a self-consistent result.", "The dipolar part is summed over the spin density of the run without spin–orbit coupling. It leaves out each atom's field on itself, taking an atom to be all the points that lie nearest to it. With touching spheres as the atoms, it would be +0.0321 meV per magnetic atom, in place of +0.0329.", "In its projected form, r²SCAN sees the spin density only along the direction that is being tested, so a tilt of the spins away from that direction has no exchange field. Symmetry lets the spins cant when they lie along some of these directions. The projected form leaves out the energy of that canting, which can exceed the whole anisotropy, and reverse its sign.", "The finest k-mesh has 5,184 points. The directions' energies are summed on it by tetrahedra, which have no smearing but converge more slowly with the k-mesh. The density, the spin and orbital moments and the elements' shares have a Gaussian smearing of 0.1 eV. The PAW data and the cutoff, of 528 eV, are the defaults of the DFT code."]}, "run_times": {"this_property": ["r²SCAN single point (14 atoms, 192 k-points, spin-polarised): 30 s on 8 vCPUs (Intel Xeon).", "NumPy and SciPy, dipolar sum over the spin density: 8 s on 8 vCPUs (Intel Xeon).", "r²SCAN single point with force-theorem magnetic anisotropy, continued from the converged state, 3 runs (14 atoms, 192 k-points, spin-polarised): from 1.8 min to 12 min (5,184-point k-mesh for the non-self-consistent bands) on 8 vCPUs (Intel Xeon), summing to 19 min.", "Together these used 2.6 vCPU-hours."]}}